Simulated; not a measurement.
{"formula": "LaTcO4Cl", "space_group": "C2/m", "property": "electric field gradients and quadrupole couplings", "method": {"name": "r²SCAN", "program": "dft", "known_error": "In our tests on 74 crystals, none a known magnet or with a U, 83 quadrupole couplings lay typically 10% from the measured ones, but small ones can be far off, and in four salts with nearly degenerate d orbitals Fe's Mössbauer splittings were mostly 1.6 to 3 times too large."}, "notes": ["The gradients are for atoms at rest. Vzz is the tensor's principal value of largest size. A coupling is the size of eQVzz/h, for the isotope's tabulated quadrupole moment Q (Stone, IAEA, INDC(NDS)-0833, 2021). A site's number counts its element's sites in the structure's order.", "The gradients are those of the magnetic state, whose order, uneven filling of the orbitals or slight distortion can give a site a gradient or an asymmetry that the structure's symmetry forbids. Where it makes a site's atoms differ, the largest is given. An NQR line leaves out the hyperfine field of that order, which would split it.", "The remaining notes are on the crystal's structure and ground state.", "r²SCAN can choose the wrong magnetic order, or give one to a crystal that really has none."], "caution": "The crystal's structure or ground state is in some doubt; see the notes after the results.", "values": {"sites": {"La": {"Vzz_1e21_V_per_m2": 6.33, "asymmetry": 0.54, "isotope": "139La", "quadrupole_coupling_size_MHz": 31.5, "highest_NQR_line_MHz": 6.56}, "Tc": {"Vzz_1e21_V_per_m2": -13.7, "asymmetry": 0.45, "isotope": "99Tc", "quadrupole_coupling_size_MHz": 42.9, "highest_NQR_line_MHz": 7.03}, "O1": {"Vzz_1e21_V_per_m2": -5.67, "asymmetry": 0.17, "isotope": "17O", "quadrupole_coupling_size_MHz": 3.51, "highest_NQR_line_MHz": 1.05}, "O2": {"Vzz_1e21_V_per_m2": -5.32, "asymmetry": 0.2, "isotope": "17O", "quadrupole_coupling_size_MHz": 3.29, "highest_NQR_line_MHz": 0.98}, "O3": {"Vzz_1e21_V_per_m2": 6.84, "asymmetry": 0.49, "isotope": "17O", "quadrupole_coupling_size_MHz": 4.23, "highest_NQR_line_MHz": 1.22}, "Cl": {"Vzz_1e21_V_per_m2": 2.44, "asymmetry": 0.11, "Vzz_axis": "at 36° to its shortest bond (to La)", "isotope": "35Cl", "quadrupole_coupling_size_MHz": 4.82, "highest_NQR_line_MHz": 2.41}}}, "structure": {"cell": {"a": 10.651, "b": 7.426, "c": 7.036, "beta": 103.69}, "sites": [["La", "4i", 0.2195, 0, 0.1104], ["Tc", "4i", 0.3678, 0, 0.7215], ["O", "4i", 0.2828, 0, 0.4807], ["O", "4i", 0.466, 0, 0.2234], ["O", "8j", 0.1901, 0.3234, 0.1431], ["Cl", "4i", 0.0173, 0, 0.7616]], "relaxed_in": "r²SCAN", "starting_structure": "a calculated one from the Alexandria database"}, "ground_state": {"method": "r²SCAN", "program": "dft", "energy_above_hull_meV_per_atom": 29, "magnetic_order": "antiferromagnetic", "kind_of_order_is_decided_in_this_method": false}, "notes_on_the_results": {"notes": ["By Löwdin's projections, Cl's p orbital along the axis of Vzz holds 1.78 electrons, and the two across it 1.86 each on average. These counts move charge from anions to cations, so they compare only between sites with like neighbours, and to about 0.03 electron. In our tests an imbalance of under 0.2 electron followed the gradient poorly.", "The remaining notes are on the crystal's structure and ground state.", "The magnetic order is undecided, since the lowest states are too close to rank with confidence.", "The gap depends on the order: in r²SCAN and on the same k-points, another state, with a net moment of 1.0 μB per formula unit, has a gap that is 0.17 eV narrower.", "Without a U, the gap in r²SCAN of a compound with moments on an open d shell can be several times too narrow."]}, "run_times": {"this_property": ["r²SCAN single point with electric field gradients (28 atoms, 98 k-points, spin-polarised): 54 s on 16 vCPUs (Intel Xeon).", "r²SCAN single point (28 atoms, 98 k-points, spin-polarised): 1.9 min on 16 vCPUs (Intel Xeon).", "Together these used 45 vCPU-minutes."]}}